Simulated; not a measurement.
{"formula": "Rh5Zn", "space_group": "C2/m", "property": "relaxed structure and formation energy", "method": {"name": "r²SCAN", "program": "dft", "known_error": "On alloys and other crystals with few anions or none in our tests, it missed measured formation enthalpies by 0.05 eV per atom and volumes by 1.5% on average. Its competing phases and elements may have used any of our builds. Put on one zero, their energies agreed within 0.13 meV per atom in nine of ten, but about one magnetic run in fifty ended in another state."}, "notes": ["A learned potential took the relaxation's first steps, and DFT finished it. No distortion of lower symmetry was looked for, except any that an order of spins or orbitals brings, so the crystal may be unstable against one.", "The hull is built from a list of measured and predicted phases of these elements, in the same method. Most of those were relaxed by a learned potential and then loosely by DFT, which in a few left the potential's cell as it was.", "In our tests the cohesive energies of 22 transition metals missed by 0.4 eV per atom on average, and a compound carries its elements' errors in proportion.", "The states at the Fermi level are averaged over about 0.1 eV.", "A label such as Rh1 counts that element's sites, in the structure's order.", "The formation energy is relative to fcc Rh and hcp Zn.", "Our list of phases has no other structure of this formula, so none was compared."], "values": {"formation_energy_eV_per_atom": -0.098, "energy_above_hull_meV_per_atom": 47, "cohesive_energy_eV_per_atom": 4.88, "band_gap_eV": 0.0, "states_at_fermi_level_per_eV_per_atom": 1.22, "unenhanced_sommerfeld_coefficient_mJ_per_K2_per_mol_of_atoms": 2.88, "density_g_per_cm3": 11.74, "volume_Å3_per_atom": 13.67, "magnetic_order": "none", "dimensions_of_bonding": 3, "is_polar": false, "nearest_neighbours_Å": {"Rh–Rh": 2.66, "Rh–Zn": 2.67}, "neighbours": {"Rh1": "2 Zn at 2.68 Å and 10 Rh (4 at 2.68 and 6 at 2.69 Å) [cuboctahedron]", "Rh2": "10 Rh at 2.66 to 2.70 Å and 2 Zn at 2.68 Å [cuboctahedron]", "Rh3": "3 Zn (1 at 2.67 and 2 at 2.69 Å) and 9 Rh (4 at 2.68, 4 at 2.69 and 1 at 2.70 Å) [cuboctahedron]", "Zn": "12 Rh (2 at 2.67, 6 at 2.68 and 4 at 2.69 Å) [cuboctahedron]"}, "lowest_mixture_of_other_formulas": [{"formula": "Rh", "share_of_atoms": 0.667}, {"formula": "RhZn", "space_group": "Pm-3m", "share_of_atoms": 0.333, "formation_energy_eV_per_atom": -0.436, "structure_is_from": "the Materials Project"}], "energy_above_that_mixture_meV_per_atom": 47}, "structure": {"cell": {"a": 4.66, "b": 8.038, "c": 4.652, "beta": 109.76}, "sites": [["Rh", "2a", 0, 0, 0], ["Rh", "4g", 0, 0.3348, 0], ["Rh", "4h", 0, 0.1679, 0.5], ["Zn", "2d", 0, 0.5, 0.5]], "relaxed_in": "r²SCAN", "before_relaxation": {"source": "a calculated one from the Alexandria database", "space_group": "C2/m", "cell": {"a": 4.711, "b": 8.137, "c": 4.704, "beta": 109.89}, "sites": [["Rh", "2a", 0, 0, 0], ["Rh", "4g", 0, 0.3348, 0], ["Rh", "4h", 0, 0.167, 0.5], ["Zn", "2d", 0, 0.5, 0.5]]}}, "notes_on_the_results": {"notes": ["No lower state came from starting with parallel or opposed spins."]}, "run_times": {"relaxation_and_ground_state": ["The learned potential PET-MAD, first guess at the structure, which DFT may not use (6 atoms): 18 s on 4 vCPUs (AMD EPYC).", "r²SCAN single point, 14 runs (6 atoms): from 7 s (96 k-points, spin-polarised) to 29 s (448 k-points, spin-polarised, light settings) on 4 vCPUs (AMD EPYC), summing to 3.8 min.", "r²SCAN single point, 2 runs (12 atoms, 224 k-points, spin-polarised, light settings): 9 to 11 s each on 16 vCPUs (AMD EPYC).", "r²SCAN relaxation, 2 runs (6 atoms): 7 s (8×8×8 k-mesh, 5 steps) and 15 s (972 k-points, 4 steps) on 16 vCPUs (AMD EPYC).", "r²SCAN single point with band energies (6 atoms, 576 k-points, bands at 654 k-points): 13 s on 16 vCPUs (AMD EPYC).", "Together these used 31 vCPU-minutes."]}}